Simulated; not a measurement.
{"formula": "C7H6CuN4", "space_group": "Cmcm", "property": "band gap and magnetic moments under pressure", "method": {"name": "r²SCAN+rVV10, from cells of slightly less and more volume with the shape and atoms relaxed, at 0 K", "program": "dft", "known_error": "In our tests of r²SCAN on nine mostly stiff crystals without moments, the gap's dE/d ln V was on average 1.0 eV from the measured one and its dE/dP 7 meV per GPa, though a soft crystal's error per GPa can be many times that, and those tests say nothing of a magnet's slopes."}, "notes": ["Its molecules, chains or layers are only weakly bound to one another, so the modulus, and any slope per GPa, is rough.", "The remaining notes are on the crystal's structure and ground state.", "Without a U, the gap in r²SCAN+rVV10 of a compound with moments on an open d shell can be several times too narrow.", "r²SCAN+rVV10 can choose the wrong magnetic order, or give one to a crystal that really has none."], "caution": "Some of these results are doubtful; see the notes after them.", "structure": {"cell": {"a": 8.863, "b": 11.738, "c": 7.28}, "sites": [["Cu", "4a", 0, 0, 0], ["C", "4c", 0, 0.2652, 0.25], ["C", "8g", 0.1417, 0.3348, 0.25], ["C", "16h", 0.2219, 0.376, 0.0996], ["N", "16h", 0.1576, 0.0645, 0.6576], ["H", "8f", 0, 0.2095, 0.1289], ["H", "16h", 0.1994, 0.3665, 0.5454]], "relaxed_in": "r²SCAN+rVV10", "starting_structure": "a measured one from the Crystallography Open Database"}, "values": {"gap_slope_with_pressure_meV_per_GPa": 2.1, "gap_slope_with_log_volume_eV": -0.05, "least_direct_gap_slope_with_log_volume_eV": -0.05, "log_moment_slope_with_log_volume": 0.04, "hydrostatic_bulk_modulus_GPa": 21.6}, "ground_state": {"method": "r²SCAN+rVV10", "program": "dft", "energy_above_hull_meV_per_atom": 271, "band_gap_eV": 1.76, "magnetic_order": "antiferromagnetic"}, "notes_on_the_results": {"notes": ["With 2% less and more volume (steps of 0.02 in ln V), and the shape and atoms relaxed, in the same magnetic order, the pressure changes by +0.48 and −0.39 GPa, which is a bulk modulus of 21.6 GPa. Each 1% of volume changes a by −0.03%, b by 0.92% and c by 0.11%.", "The r²SCAN+rVV10 gap changes by +1 meV when squeezed and by −1 meV when stretched, so dE/d ln V is −0.05 eV and dE/dP is 2.1 meV per GPa.", "The least direct gap changes by +1 meV when squeezed and by −1 meV when stretched, so its dE/d ln V is −0.05 eV and its dE/dP is 2.4 meV per GPa.", "The integral of the spin density's size, which is 0.06 μB per atom, changes by −0.09% when squeezed and by +0.08% when stretched, so d ln m/d ln V is 0.04.", "A slope of under 1 eV in the volume is within the method's error, so even its sign is unsure."]}, "run_times": {"this_property": ["r²SCAN+rVV10 relaxation in a fixed cell, 8 runs (36 atoms, 5×5×5 k-mesh, spin-polarised): from 26 s (1 step) to 83 s (6 steps) on 16 vCPUs (AMD EPYC), summing to 6.8 min.", "r²SCAN+rVV10 single point with band energies, 3 runs (36 atoms, 5×5×5 k-mesh, spin-polarised): from 22 s to 33 s (both of those: bands at 32 k-points) on 16 vCPUs (AMD EPYC), summing to 80 s.", "Together these used 2.2 vCPU-hours."]}}